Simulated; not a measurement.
{"formula": "Rb4Mg3Br10", "space_group": "I4/mmm", "property": "orbital make-up of the electronic states", "method": {"name": "r²SCAN+rVV10, with Löwdin's projections of the states", "program": "our DFT code", "known_error": "In our tests on 61 crystals, our DFT code and VASP agreed within 0.05 eV on a centre and 1 point on a share nine times in ten, but another choice of orbitals often changes a share by 10 to 60% of itself, and typically moves a centre by 0.1 eV, or by 0.3 for an early metal's d and 0.7 for a metal's p."}, "notes": ["Our DFT code projects the states on free atoms' orbitals, made orthogonal by Löwdin's method, and our own script averages over energy, so counts and shares are approximate.", "A shell's centre is the mean energy of the middle 80% of its filled states, over all its element's atoms, and its marks are the means around their 10% and 90% points. Its count includes its share of the bonds, so a formally empty shell has one too.", "Energies are from the valence-band top, and states are counted down to −17 eV. A shell may have gaps between its marks, so its centre is a mean and needn't be a level. Weight in a distant band can pull a mark far out, and the centre too.", "The shares of the highest filled and the lowest empty state are means over any states that are degenerate with them. Those within 0.3 eV can differ, since a flatter band nearby can outweigh that state.", "These states are calculated without spin–orbit coupling, which would split Br 4p and Rb 4p.", "The remaining notes are on the crystal's structure and ground state.", "The gap of a halide in r²SCAN+rVV10 is typically 25 to 35% too narrow, by our tests."], "caution": "Some of these results are doubtful; see the notes after them.", "structure": {"cell": {"a": 5.285, "c": 37.904}, "sites": [["Rb", "4e", 0, 0, 0.2998], ["Rb", "4e", 0, 0, 0.4318], ["Mg", "2a", 0, 0, 0], ["Mg", "4e", 0, 0, 0.1416], ["Br", "4c", 0, 0.5, 0], ["Br", "4e", 0, 0, 0.0699], ["Br", "4e", 0, 0, 0.2106], ["Br", "8g", 0, 0.5, 0.138]], "relaxed_in": "r²SCAN+rVV10", "starting_structure": "a calculated one from the Alexandria database"}, "values": {"filled_shells": {"Rb 4p": {"electrons_per_atom": 6.0, "centre_eV": -9.35, "lower_mark_eV": -9.4, "upper_mark_eV": -9.3}, "Br 4p": {"electrons_per_atom": 5.8, "centre_eV": -1.44, "lower_mark_eV": -3.1, "upper_mark_eV": -0.4}}, "shares_within_0.3_eV_of_the_valence_band_top_percent": {"Br 4p": 99, "the rest": 1}, "shares_within_0.3_eV_of_the_conduction_band_bottom_percent": {"Br 4p": 5, "the rest": 95}, "shares_of_the_highest_filled_state_percent": {"Br 4p": 100}, "shares_of_the_lowest_empty_state_percent": {"Br 4p": 3, "the rest": 97}}, "ground_state": {"method": "r²SCAN+rVV10", "program": "our DFT code", "energy_above_hull_meV_per_atom": 14, "magnetic_order": "none"}, "notes_on_the_results": {"notes": ["The highest energy at which Rb 4p holds most of the states is −9.26 eV, and the next band begins 4.55 eV above that.", "The rest of the states lies in shells that aren't named, such as most elements' outer s, or in no orbital, as between the atoms. At the conduction-band bottom it is so large that the named shells are a poor description. Most metals' empty p shells aren't projected on, so their neighbours' counts and shares take in part of that weight."]}, "run_times": {"this_property": ["Our DFT code, r²SCAN+rVV10 single point with density of states (17 atoms, 5×5×5 k-mesh, 11×11×11 k-mesh for the density of states): 58 s on 16 vCPUs (Intel Xeon)."]}}